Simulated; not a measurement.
{"formula": "Zr(BH4)4", "space_group": "P-43m", "property": "effective masses", "method": {"name": "r²SCAN+rVV10 without spin–orbit coupling or phonons, as the bare bands' conductivity masses, averaged over each edge's carriers at 300 K", "program": "The DFT code and BoltzTraP2 26.3.1", "known_error": "We have no test on crystals of molecules, whose masses depend strongly on the functional, and whose real carriers often hop as small polarons."}, "notes": ["The distance to the next band is the least at one k-point, among the states within 0.1 eV of the edge.", "The remaining notes are on the crystal's structure and ground state.", "In a crystal of molecules, the gap in r²SCAN+rVV10 was typically 35 to 45% narrower than by G₀W₀ in our tests."], "structure": {"cell": {"a": 5.767}, "sites": [["Zr", "1a", 0, 0, 0], ["B", "4e", 0.2307, 0.2307, 0.2307], ["H", "4e", 0.3495, 0.3495, 0.3495], ["H", "12i", 0.2617, 0.2617, 0.0192]], "relaxed_in": "r²SCAN+rVV10", "starting_structure": "a measured one from the Crystallography Open Database"}, "values": {"electron_mass_mₑ": 1.8, "electron_density_of_states_mass_mₑ": 3.7, "effective_density_of_conduction_states_at_300_K_per_cm3": 1.8e+20, "conduction_bottom_at": "Γ", "distance_to_the_next_conduction_band_eV": 0.0, "hole_mass_mₑ": 1.7, "hole_density_of_states_mass_mₑ": 3.4, "effective_density_of_valence_states_at_300_K_per_cm3": 1.6e+20, "valence_top_at": "M", "distance_to_the_next_valence_band_eV": 0.37}, "ground_state": {"method": "r²SCAN+rVV10", "program": "dft", "energy_above_hull_meV_per_atom": 0, "magnetic_order": "none"}, "notes_on_the_results": {"notes": ["Two bands meet at the conduction bottom, to within 5 meV."]}, "run_times": {"this_property": ["r²SCAN+rVV10 single point with band energies (21 atoms, 54 k-points, bands at 20 k-points): 9 s on 4 vCPUs (AMD EPYC).", "r²SCAN+rVV10 single point with band energies, 4 runs (21 atoms, 54 k-points): from 6 s (bands at 133 k-points) to 12 s (bands at 320 k-points) on 16 vCPUs (AMD EPYC), summing to 32 s.", "BoltzTraP2, band interpolation and Boltzmann transport (21 atoms, 6 bands, 183 irreducible k-points): 4 s on 4 vCPUs (AMD EPYC).", "Together these used 9.4 vCPU-minutes."]}}